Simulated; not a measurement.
{"formula": "Ca2ThSi8O20", "space_group": "I422", "property": "point defect", "of": {"defect": "P on Si's site"}, "method": {"name": "HSE06 supercell at one k-point, with the atoms held where r²SCAN left them after a search in PBEsol, and corrected for its size", "program": "VASP 6.6.1, with our DFT code for the band gap and the permittivities, and pydefect 0.10.1 for the correction"}, "notes": ["Charges from +1 to −1 were calculated, in a supercell of 124 atoms whose images lie 10.6 Å apart. There, at one mean-value k-point, away from Γ, VASP relaxed twelve defect structures with PBEsol, and then, with r²SCAN, the best at each charge that the defect held. A relaxation stops, often at its first step in the second functional, once it is predicted to gain under 4 meV more in the first or 8 meV in the second, and that gain is counted. One that runs out of steps may have up to 50 meV left. The size correction (after Kumagai and Oba) uses a static permittivity of 6.1 to 7.1 by axis.", "VASP then ran HSE06 on three of the defect's structures and on the perfect cell, with the atoms held. Those are the states that were stable in r²SCAN or might become so, and the hybrid hasn't tested any other charge. The valence-band top is the perfect cell's highest level, moved by r²SCAN's step from its k-point to the true top, and the gap of 6.8 eV is HSE06's by our DFT code. These values leave out spin–orbit coupling, which hardly changes the ground state's gap.", "Only the nearest neighbours are listed, so longer bonds may be left out.", "The remaining notes are on the crystal's structure and ground state.", "The gap in r²SCAN is typically 20 to 30% too narrow, by our tests."], "caution": "Some of these results are doubtful; see the notes after them.", "values": {"host_band_gap_eV": 6.79, "stable_charges": [1, -1], "transition_levels": [{"charges": "+1/-1", "above_valence_band_eV": 5.14, "below_conduction_band_eV": 1.65}]}, "structure": {"cell": {"a": 7.478, "c": 15.041}, "sites": [["Ca", "4c", 0, 0.5, 0], ["Th", "2a", 0, 0, 0], ["Si", "16k", 0.1674, 0.2479, 0.6474], ["O", "8j", 0.2037, 0.7037, 0.25], ["O", "16k", 0.0485, 0.2463, 0.3733], ["O", "16k", 0.106, 0.2569, 0.9193]], "relaxed_in": "r²SCAN", "starting_structure": "a measured one from the Crystallography Open Database"}, "ground_state": {"method": "r²SCAN", "program": "our DFT code", "energy_above_hull_meV_per_atom": 0, "magnetic_order": "none"}, "notes_on_the_results": {"notes": ["As the Fermi level rises through the gap, the defect's charge goes from +1 to −1. (+1/−1) lies 5.14 eV above the valence-band top and 1.65 eV below the conduction-band bottom. It takes more than one electron at once (negative U), and there the charge 0 lies 0.71 eV higher.", "Counting from the valence-band top, the study from r²SCAN's energies, in the same gap, has (+1/−1) at 5.06 eV.", "At a charge of +1, it has 4 O at 1.50 to 1.55 Å, where Si had 4 O at 1.59 to 1.64 Å. At a charge of −1, it has 3 O at 1.58 to 1.71 Å, where Si had 4 O at 1.59 to 1.64 Å (of which 1 O is now 2.38 Å away), and lies 0.4 Å off the site, and 2 O atoms have moved 0.8 to 0.9 Å off their sites.", "HSE06 often makes so wide a gap too narrow, by a few tenths of an eV or, in the widest, by over 2 eV, so levels may lie further from one edge or both than is given, and one just inside the true gap may be missed."], "on_the_method": {"known_error": "Twenty donors' levels were 0.13 eV from measured ones on average, but the eight deeper than 0.1 eV were 0.3 off and the worst 1.2."}}, "run_times": {"this_property": ["Our DFT code, r²SCAN single point (31 atoms, 3×3×3 k-mesh): 19 s on 4 vCPUs (AMD EPYC).", "Our DFT code, HSE06 single point (31 atoms, 16 k-points): 49 s on 16 vCPUs (AMD EPYC).", "Our DFT code, r²SCAN single point with band energies (31 atoms, 75 k-points, bands at 4 k-points): 32 s on 4 vCPUs (AMD EPYC).", "Our DFT code, r²SCAN DFPT Γ-point phonons, permittivity and Born charges with their ground state (31 atoms, 3×3×3 k-mesh, further k-points of its own for the field's response): 73 s on 16 vCPUs (AMD EPYC).", "pydefect, finite-size charge corrections, 13 runs: 2 to 4 s each on 4 vCPUs, summing to 39 s.", "Its runs, timed or not, include those on the perfect crystal, and the semilocal search for the defect's structures."]}}